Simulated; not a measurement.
{"formula": "Zr2O(PO4)2", "space_group": "Cmce", "property": "shifts of the vibrations at Γ with pressure", "method": {"name": "harmonic modes at Γ, from force constants by perturbation theory in r²SCAN, in cells with 2% less and more volume, with the shape and atoms relaxed", "program": "The DFT code, with our own scripts for the modes and their slopes", "known_error": "In our tests on 14 insulators without moments, half of 62 measured slopes, all under 10 cm⁻¹ per GPa, were met within 0.4, and nine in ten within 1.1."}, "notes": ["A Grüneisen parameter is −d ln ν/d ln V, and a slope is that times the frequency over the bulk modulus, both at zero pressure and 0 K.", "In our tests, two codes' Grüneisen parameters differed by up to 0.15 for lines above 170 cm⁻¹, and mostly by up to 0.4 for those from 90 to 150, and none under 90 was compared. For a line near 90 cm⁻¹ that pressure softens fast, they were −5.9 and −4.4.", "Polar modes are taken at their transverse frequencies.", "The remaining notes are on the crystal's structure and ground state.", "The gap in r²SCAN is typically 20 to 30% too narrow, by our tests."], "caution": "Some of these results are doubtful; see the notes after them.", "structure": {"cell": {"a": 6.666, "b": 8.704, "c": 11.925}, "sites": [["Zr", "8f", 0, 0.2057, 0.0627], ["P", "8f", 0, 0.1068, 0.3533], ["O", "4a", 0, 0, 0], ["O", "8f", 0, 0.0632, 0.6228], ["O", "8f", 0, 0.1383, 0.229], ["O", "16g", 0.1754, 0.1904, 0.415]], "relaxed_in": "r²SCAN", "starting_structure": "a measured one from the Crystallography Open Database"}, "values": {"highest_mode_slope_cm-1_per_GPa": 8.0, "highest_mode_gruneisen_parameter": 0.98, "least_gruneisen_parameter_of_modes_from_50_cm-1": -25.8, "modes": [{"frequency_cm-1": 53, "symmetry": "Au", "allowed_in": "neither Raman nor infrared", "gruneisen_parameter": -25.8, "slope_cm-1_per_GPa": -8.6, "kinetic_energy_and_motion": "O 78%; turns PO₄ groups"}, {"frequency_cm-1": 67, "symmetry": "B3u", "allowed_in": "infrared", "gruneisen_parameter": -22.9, "slope_cm-1_per_GPa": -9.6, "kinetic_energy_and_motion": "O 96%; turns PO₄ groups"}, {"frequency_cm-1": 78, "symmetry": "B1u", "allowed_in": "infrared", "gruneisen_parameter": -1.6, "slope_cm-1_per_GPa": -0.8, "kinetic_energy_and_motion": "Zr 52%, O 36%"}, {"frequency_cm-1": 98, "symmetry": "Au", "allowed_in": "neither Raman nor infrared", "gruneisen_parameter": -3.7, "slope_cm-1_per_GPa": -2.3, "kinetic_energy_and_motion": "O 50%, Zr 45%"}, {"frequency_cm-1": 136, "symmetry": "B1g", "allowed_in": "Raman", "gruneisen_parameter": -2.1, "slope_cm-1_per_GPa": -1.8, "kinetic_energy_and_motion": "O 66%, P 18%, Zr 17%"}, {"frequency_cm-1": 141, "symmetry": "B2g", "allowed_in": "Raman", "gruneisen_parameter": -3.0, "slope_cm-1_per_GPa": -2.6, "kinetic_energy_and_motion": "O 76%; turns PO₄ groups"}, {"frequency_cm-1": 141, "symmetry": "B3g", "allowed_in": "Raman", "gruneisen_parameter": -3.6, "slope_cm-1_per_GPa": -3.2, "kinetic_energy_and_motion": "O 96%; turns PO₄ groups"}, {"frequency_cm-1": 152, "symmetry": "Au", "allowed_in": "neither Raman nor infrared", "gruneisen_parameter": -1.0, "slope_cm-1_per_GPa": -1.0, "kinetic_energy_and_motion": "O 85%; turns PO₄ groups"}, {"frequency_cm-1": 161, "symmetry": "Ag", "allowed_in": "Raman", "gruneisen_parameter": 1.4, "slope_cm-1_per_GPa": 1.5, "kinetic_energy_and_motion": "Zr 75%"}, {"frequency_cm-1": 168, "symmetry": "B2u", "allowed_in": "infrared", "gruneisen_parameter": -2.9, "slope_cm-1_per_GPa": -3.1, "kinetic_energy_and_motion": "O 96%"}, {"frequency_cm-1": 169, "symmetry": "B1u", "allowed_in": "infrared", "gruneisen_parameter": -2.2, "slope_cm-1_per_GPa": -2.4, "kinetic_energy_and_motion": "O 97%; turns PO₄ groups"}, {"frequency_cm-1": 171, "symmetry": "B1g", "allowed_in": "Raman", "gruneisen_parameter": -0.98, "slope_cm-1_per_GPa": -1.1, "kinetic_energy_and_motion": "O 76%, Zr 17%; turns PO₄ groups"}, {"frequency_cm-1": 177, "symmetry": "B2g", "allowed_in": "Raman", "gruneisen_parameter": -1.18, "slope_cm-1_per_GPa": -1.3, "kinetic_energy_and_motion": "O 94%; turns PO₄ groups"}, {"frequency_cm-1": 178, "symmetry": "Ag", "allowed_in": "Raman", "gruneisen_parameter": -2.15, "slope_cm-1_per_GPa": -2.4, "kinetic_energy_and_motion": "O 96%; turns PO₄ groups"}, {"frequency_cm-1": 193, "symmetry": "B3g", "allowed_in": "Raman", "gruneisen_parameter": 0.65, "slope_cm-1_per_GPa": 0.8, "kinetic_energy_and_motion": "Zr 50%, O 33%, P 17%"}, {"frequency_cm-1": 206, "symmetry": "Ag", "allowed_in": "Raman", "gruneisen_parameter": 0.37, "slope_cm-1_per_GPa": 0.5, "kinetic_energy_and_motion": "O 64%, P 21%; shifts PO₄ groups"}, {"frequency_cm-1": 207, "symmetry": "B2u", "allowed_in": "infrared", "gruneisen_parameter": 0.74, "slope_cm-1_per_GPa": 1.0, "kinetic_energy_and_motion": "Zr 52%, O 43%"}, {"frequency_cm-1": 216, "symmetry": "B3u", "allowed_in": "infrared", "gruneisen_parameter": -0.78, "slope_cm-1_per_GPa": -1.1, "kinetic_energy_and_motion": "O 68%, Zr 31%"}, {"frequency_cm-1": 218, "symmetry": "B2g", "allowed_in": "Raman", "gruneisen_parameter": 0.94, "slope_cm-1_per_GPa": 1.3, "kinetic_energy_and_motion": "Zr 70%, O 27%"}, {"frequency_cm-1": 219, "symmetry": "B1u", "allowed_in": "infrared", "gruneisen_parameter": -2.0, "slope_cm-1_per_GPa": -2.8, "kinetic_energy_and_motion": "O 82%, Zr 17%"}, {"frequency_cm-1": 222, "symmetry": "Au", "allowed_in": "neither Raman nor infrared", "gruneisen_parameter": -0.94, "slope_cm-1_per_GPa": -1.3, "kinetic_energy_and_motion": "O 76%, Zr 24%"}, {"frequency_cm-1": 239, "symmetry": "B3u", "allowed_in": "infrared", "gruneisen_parameter": 0.16, "slope_cm-1_per_GPa": 0.2, "kinetic_energy_and_motion": "O 85%"}, {"frequency_cm-1": 241, "symmetry": "B3g", "allowed_in": "Raman", "gruneisen_parameter": 1.53, "slope_cm-1_per_GPa": 2.3, "kinetic_energy_and_motion": "O 59%, Zr 25%, P 16%; shifts PO₄ groups"}, {"frequency_cm-1": 243, "symmetry": "B2u", "allowed_in": "infrared", "gruneisen_parameter": -0.66, "slope_cm-1_per_GPa": -1.0, "kinetic_energy_and_motion": "O 94%; turns PO₄ groups"}, {"frequency_cm-1": 252, "symmetry": "B1g", "allowed_in": "Raman", "gruneisen_parameter": 2.11, "slope_cm-1_per_GPa": 3.4, "kinetic_energy_and_motion": "Zr 60%, O 38%"}, {"frequency_cm-1": 259, "symmetry": "B1u", "allowed_in": "infrared", "gruneisen_parameter": 1.15, "slope_cm-1_per_GPa": 1.9, "kinetic_energy_and_motion": "O 62%, Zr 27%"}, {"frequency_cm-1": 264, "symmetry": "B2u", "allowed_in": "infrared", "gruneisen_parameter": 1.43, "slope_cm-1_per_GPa": 2.4, "kinetic_energy_and_motion": "O 48%, Zr 44%"}, {"frequency_cm-1": 285, "symmetry": "B1u", "allowed_in": "infrared", "gruneisen_parameter": 1.7, "slope_cm-1_per_GPa": 3.0, "kinetic_energy_and_motion": "O 52%, Zr 45%; stretches Zr–O"}, {"frequency_cm-1": 307, "symmetry": "Ag", "allowed_in": "Raman", "gruneisen_parameter": 1.07, "slope_cm-1_per_GPa": 2.1, "kinetic_energy_and_motion": "O 59%, Zr 27%; shifts PO₄ groups"}, {"frequency_cm-1": 309, "symmetry": "B3g", "allowed_in": "Raman", "gruneisen_parameter": 0.95, "slope_cm-1_per_GPa": 1.9, "kinetic_energy_and_motion": "Zr 81%"}, {"frequency_cm-1": 309, "symmetry": "B2u", "allowed_in": "infrared", "gruneisen_parameter": 0.56, "slope_cm-1_per_GPa": 1.1, "kinetic_energy_and_motion": "O 44%, Zr 41%, P 16%"}, {"frequency_cm-1": 309, "symmetry": "B2g", "allowed_in": "Raman", "gruneisen_parameter": 3.4, "slope_cm-1_per_GPa": 6.6, "kinetic_energy_and_motion": "O 73%; stretches Zr–O"}, {"frequency_cm-1": 331, "symmetry": "Ag", "allowed_in": "Raman", "gruneisen_parameter": 1.28, "slope_cm-1_per_GPa": 2.7, "kinetic_energy_and_motion": "Zr 76%, O 21%"}, {"frequency_cm-1": 338, "symmetry": "B1g", "allowed_in": "Raman", "gruneisen_parameter": 2.53, "slope_cm-1_per_GPa": 5.4, "kinetic_energy_and_motion": "O 92%; turns PO₄ groups"}, {"frequency_cm-1": 340, "symmetry": "Au", "allowed_in": "neither Raman nor infrared", "gruneisen_parameter": 2.72, "slope_cm-1_per_GPa": 5.8, "kinetic_energy_and_motion": "O 75%; stretches Zr–O"}, {"frequency_cm-1": 347, "symmetry": "B3u", "allowed_in": "infrared", "gruneisen_parameter": 2.74, "slope_cm-1_per_GPa": 6.0, "kinetic_energy_and_motion": "O 85%; turns PO₄ groups"}, {"frequency_cm-1": 351, "symmetry": "B3g", "allowed_in": "Raman", "gruneisen_parameter": 0.83, "slope_cm-1_per_GPa": 1.8, "kinetic_energy_and_motion": "O 47%, Zr 35%, P 18%; shifts PO₄ groups"}, {"frequency_cm-1": 353, "symmetry": "B1g", "allowed_in": "Raman", "gruneisen_parameter": -0.23, "slope_cm-1_per_GPa": -0.5, "kinetic_energy_and_motion": "O 100%; bends PO₄ groups"}, {"frequency_cm-1": 379, "symmetry": "B2g", "allowed_in": "Raman", "gruneisen_parameter": 0.19, "slope_cm-1_per_GPa": 0.5, "kinetic_energy_and_motion": "O 96%; bends PO₄ groups"}, {"frequency_cm-1": 385, "symmetry": "B3u", "allowed_in": "infrared", "gruneisen_parameter": -0.15, "slope_cm-1_per_GPa": -0.3, "kinetic_energy_and_motion": "O 99%; bends PO₄ groups"}, {"frequency_cm-1": 409, "symmetry": "Au", "allowed_in": "neither Raman nor infrared", "gruneisen_parameter": 0.1, "slope_cm-1_per_GPa": 0.2, "kinetic_energy_and_motion": "O 99%; bends PO₄ groups"}, {"frequency_cm-1": 451, "symmetry": "B2u", "allowed_in": "infrared", "gruneisen_parameter": 0.81, "slope_cm-1_per_GPa": 2.3, "kinetic_energy_and_motion": "O 92%; bends PO₄ groups"}, {"frequency_cm-1": 453, "symmetry": "B1u", "allowed_in": "infrared", "gruneisen_parameter": 0.8, "slope_cm-1_per_GPa": 2.3, "kinetic_energy_and_motion": "O 95%; bends PO₄ groups"}, {"frequency_cm-1": 454, "symmetry": "Ag", "allowed_in": "Raman", "gruneisen_parameter": 0.92, "slope_cm-1_per_GPa": 2.6, "kinetic_energy_and_motion": "O 93%; bends PO₄ groups"}, {"frequency_cm-1": 460, "symmetry": "B3g", "allowed_in": "Raman", "gruneisen_parameter": 0.7, "slope_cm-1_per_GPa": 2.0, "kinetic_energy_and_motion": "O 94%; bends PO₄ groups"}, {"frequency_cm-1": 525, "symmetry": "B3u", "allowed_in": "infrared", "gruneisen_parameter": 0.1, "slope_cm-1_per_GPa": 0.3, "kinetic_energy_and_motion": "O 69%, P 30%; bends PO₄ groups"}, {"frequency_cm-1": 548, "symmetry": "B1u", "allowed_in": "infrared", "gruneisen_parameter": 0.34, "slope_cm-1_per_GPa": 1.2, "kinetic_energy_and_motion": "O 61%, P 37%; bends PO₄ groups"}, {"frequency_cm-1": 549, "symmetry": "B1g", "allowed_in": "Raman", "gruneisen_parameter": 0.25, "slope_cm-1_per_GPa": 0.9, "kinetic_energy_and_motion": "O 62%, P 34%; bends PO₄ groups"}, {"frequency_cm-1": 553, "symmetry": "Au", "allowed_in": "neither Raman nor infrared", "gruneisen_parameter": 0.26, "slope_cm-1_per_GPa": 0.9, "kinetic_energy_and_motion": "O 76%, P 23%; bends PO₄ groups"}, {"frequency_cm-1": 565, "symmetry": "B2u", "allowed_in": "infrared", "gruneisen_parameter": 0.37, "slope_cm-1_per_GPa": 1.3, "kinetic_energy_and_motion": "O 63%, P 33%; bends PO₄ groups"}, {"frequency_cm-1": 570, "symmetry": "B3g", "allowed_in": "Raman", "gruneisen_parameter": 0.37, "slope_cm-1_per_GPa": 1.3, "kinetic_energy_and_motion": "O 63%, P 33%; bends PO₄ groups"}, {"frequency_cm-1": 571, "symmetry": "Ag", "allowed_in": "Raman", "gruneisen_parameter": 0.4, "slope_cm-1_per_GPa": 1.4, "kinetic_energy_and_motion": "O 65%, P 32%; bends PO₄ groups"}, {"frequency_cm-1": 577, "symmetry": "B2g", "allowed_in": "Raman", "gruneisen_parameter": 0.38, "slope_cm-1_per_GPa": 1.4, "kinetic_energy_and_motion": "O 70%, P 27%; bends PO₄ groups"}, {"frequency_cm-1": 638, "symmetry": "B2u", "allowed_in": "infrared", "gruneisen_parameter": 1.03, "slope_cm-1_per_GPa": 4.2, "kinetic_energy_and_motion": "O 71%, P 29%; bends PO₄ groups"}, {"frequency_cm-1": 641, "symmetry": "B1u", "allowed_in": "infrared", "gruneisen_parameter": 0.9, "slope_cm-1_per_GPa": 3.6, "kinetic_energy_and_motion": "O 64%, P 33%; bends PO₄ groups"}, {"frequency_cm-1": 643, "symmetry": "B3g", "allowed_in": "Raman", "gruneisen_parameter": 0.72, "slope_cm-1_per_GPa": 2.9, "kinetic_energy_and_motion": "O 68%, P 31%; bends PO₄ groups"}, {"frequency_cm-1": 660, "symmetry": "Ag", "allowed_in": "Raman", "gruneisen_parameter": 0.63, "slope_cm-1_per_GPa": 2.6, "kinetic_energy_and_motion": "O 64%, P 33%; bends PO₄ groups"}, {"frequency_cm-1": 745, "symmetry": "B1u", "allowed_in": "infrared", "gruneisen_parameter": 1.67, "slope_cm-1_per_GPa": 7.8, "kinetic_energy_and_motion": "O 89%; stretches Zr–O"}, {"frequency_cm-1": 797, "symmetry": "B2u", "allowed_in": "infrared", "gruneisen_parameter": 1.47, "slope_cm-1_per_GPa": 7.3, "kinetic_energy_and_motion": "O 94%; stretches Zr–O"}, {"frequency_cm-1": 904, "symmetry": "B3u", "allowed_in": "infrared", "gruneisen_parameter": 0.88, "slope_cm-1_per_GPa": 5.0, "kinetic_energy_and_motion": "O 61%, P 39%; stretches P–O antisymmetrically"}, {"frequency_cm-1": 907, "symmetry": "Au", "allowed_in": "neither Raman nor infrared", "gruneisen_parameter": 0.87, "slope_cm-1_per_GPa": 5.0, "kinetic_energy_and_motion": "O 60%, P 40%; stretches P–O antisymmetrically"}, {"frequency_cm-1": 962, "symmetry": "B1g", "allowed_in": "Raman", "gruneisen_parameter": 0.79, "slope_cm-1_per_GPa": 4.8, "kinetic_energy_and_motion": "O 66%, P 34%; stretches P–O antisymmetrically"}, {"frequency_cm-1": 965, "symmetry": "B2g", "allowed_in": "Raman", "gruneisen_parameter": 0.78, "slope_cm-1_per_GPa": 4.8, "kinetic_energy_and_motion": "O 65%, P 35%; stretches P–O antisymmetrically"}, {"frequency_cm-1": 996, "symmetry": "B1u", "allowed_in": "infrared", "gruneisen_parameter": 0.96, "slope_cm-1_per_GPa": 6.0, "kinetic_energy_and_motion": "O 84%, P 15%; stretches P–O"}, {"frequency_cm-1": 1009, "symmetry": "B2u", "allowed_in": "infrared", "gruneisen_parameter": 0.95, "slope_cm-1_per_GPa": 6.0, "kinetic_energy_and_motion": "O 80%, P 20%; stretches P–O"}, {"frequency_cm-1": 1032, "symmetry": "B3g", "allowed_in": "Raman", "gruneisen_parameter": 0.93, "slope_cm-1_per_GPa": 6.0, "kinetic_energy_and_motion": "O 92%; stretches P–O"}, {"frequency_cm-1": 1039, "symmetry": "Ag", "allowed_in": "Raman", "gruneisen_parameter": 0.93, "slope_cm-1_per_GPa": 6.1, "kinetic_energy_and_motion": "O 85%; stretches P–O"}, {"frequency_cm-1": 1097, "symmetry": "B1u", "allowed_in": "infrared", "gruneisen_parameter": 0.97, "slope_cm-1_per_GPa": 6.7, "kinetic_energy_and_motion": "O 77%, P 23%; stretches P–O"}, {"frequency_cm-1": 1097, "symmetry": "Ag", "allowed_in": "Raman", "gruneisen_parameter": 0.89, "slope_cm-1_per_GPa": 6.1, "kinetic_energy_and_motion": "O 77%, P 23%; stretches P–O"}, {"frequency_cm-1": 1099, "symmetry": "B3g", "allowed_in": "Raman", "gruneisen_parameter": 0.82, "slope_cm-1_per_GPa": 5.7, "kinetic_energy_and_motion": "O 70%, P 30%; stretches P–O antisymmetrically"}, {"frequency_cm-1": 1104, "symmetry": "B2u", "allowed_in": "infrared", "gruneisen_parameter": 1.1, "slope_cm-1_per_GPa": 7.7, "kinetic_energy_and_motion": "O 60%, P 40%; stretches P–O antisymmetrically"}, {"frequency_cm-1": 1112, "symmetry": "Ag", "allowed_in": "Raman", "gruneisen_parameter": 1.18, "slope_cm-1_per_GPa": 8.3, "kinetic_energy_and_motion": "O 60%, P 40%; stretches P–O antisymmetrically"}, {"frequency_cm-1": 1119, "symmetry": "B2u", "allowed_in": "infrared", "gruneisen_parameter": 0.95, "slope_cm-1_per_GPa": 6.7, "kinetic_energy_and_motion": "O 80%, P 20%; stretches P–O"}, {"frequency_cm-1": 1164, "symmetry": "B1u", "allowed_in": "infrared", "gruneisen_parameter": 1.03, "slope_cm-1_per_GPa": 7.5, "kinetic_energy_and_motion": "O 65%, P 35%; stretches P–O antisymmetrically"}, {"frequency_cm-1": 1287, "symmetry": "B3g", "allowed_in": "Raman", "gruneisen_parameter": 0.98, "slope_cm-1_per_GPa": 8.0, "kinetic_energy_and_motion": "O 63%, P 37%; stretches P–O antisymmetrically"}], "bulk_modulus_GPa": 159, "percent_change_of_axes_for_1_percent_of_volume": {"a": 0.45, "b": 0.3, "c": 0.26}}, "ground_state": {"method": "r²SCAN", "program": "dft", "energy_above_hull_meV_per_atom": 0, "magnetic_order": "none"}, "notes_on_the_results": {"notes": ["The line at 53 cm⁻¹ would turn imaginary within the range of volume, so its slope holds only close to the relaxed crystal.", "A separate calculation of its harmonic spectrum, by frozen waves, found no imaginary mode at its own wavevectors."]}, "run_times": {"this_property": ["r²SCAN relaxation in a fixed cell, 6 runs (26 atoms, 144 k-points): from 13 s (3 steps) to 25 s (6 steps) on 16 vCPUs (AMD EPYC), summing to 1.9 min.", "r²SCAN DFPT Γ-point phonons with their ground state, 3 runs (26 atoms, 30 k-points): 44 to 47 s each on 16 vCPUs (AMD EPYC), summing to 2.3 min.", "Together these used 67 vCPU-minutes."]}}